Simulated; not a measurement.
{"material": "amorphous AlYO₃ on Si", "family": "amorphous insulators on silicon, germanium and other cubic channels", "design": {"channel": "Si", "host": "Y", "guest": "Al", "share": 0.5, "nitrogen": 0}, "what": "one periodic stack of amorphous AlYO₃ and Si(001), with two interfaces", "formula": "Al24Y24O88Si88", "method": "A stack is periodic, with two abrupt interfaces on Si(001), and has no native oxide, interlayer, hydrogen or fixed charge. The insulator has just enough extra anions to take the electrons of the faces' cut bonds. The insulator was melted and quenched between the faces by the learned potential PET-MAD, with every mass set to 25 u, under restraints that keep the channel whole, its back bonds free of anions, the anions apart and the film unpolarised. Then r²SCAN relaxed it for up to about eight steps at one k-point, with the channel's inner planes held, and lined up the two sides by the potentials at their atoms. The insulator's edges are medians over 6 cells of the glass alone, which PET-MAD quenched and r²SCAN relaxed. They are from PBE0 with 1/ε∞ of exact exchange, in one snapshot of PET-MAD's zero-point and 300 K vibrations. The channel's edges are HSE06's at r²SCAN's lattice, with the valence edge raised as spin–orbit coupling raises r²SCAN's. The code is our DFT code, but for the channel's lattice and spin–orbit shift and the glass's ε∞, which are VASP's.", "check_against_measurements": {"summary": "This method failed its check, against internal photoemission from one group on 12 channels and photoemission from seven groups on silicon. Between channels, a change in the insulator's conduction edge over the channel's valence edge was 0.68 eV off (root mean square), where 0.5 was allowed and predicting no change gives 0.70. A change of insulator was 0.69 eV off for electrons, against 0.64, and 0.87 for holes, against 0.92. Without silica, both were about twice as far off as predicting no change. Against internal photoemission, the conduction edges of insulators other than silica lay 0.5 eV too low on silicon, on average, and 0.5 eV too high on germanium. Barriers for holes were 0.7 eV too high on average, and Al₂O₃'s and HfO₂'s on silicon 0.9 to 2.3 eV too high. Nine of the alloy channels weren't compared, SiGe among them. The channel's gap, which the barrier for electrons subtracts, is unchecked, as are the density, the permittivity and the bonds.", "properties": {}}, "caveats": ["The potential feels no long-range field, and it sets where the ions near the interface end up, and so the interface's dipole. Melting eight pairs again in r²SCAN moved their mean barriers by up to 0.7 eV, and the standard errors leave that out.", "A stack has a gap if r²SCAN gives it over 0.3 eV at its one k-point. The others are averaged in, and the mean is unsound if they are the majority.", "By our own rule, a cell is partly crystallised if its cations' strongest Bragg peak is over half a perfect crystal's. Glassy ones have 0.15 to 0.4 of it, and some lie between.", "The hybrid's gaps of these glasses can miss those of real films by about 2 eV either way. Silica's is 9.9 eV against a measured 8.9 (Afanas'ev and Stesmans, 2000)."], "against_photoemission": "This very pair wasn't compared. In the check's Al₂O₃ on Si, the insulator's conduction edge over the channel's valence edge is 1.37 eV below the median of 4 series of measurements (whose values span 0.6 eV), and the barrier for holes is 1.87 eV above the median of 6 series of measurements (whose values span 1.0 eV). In the check's Al₂Hf₂O₇ on Si, the insulator's conduction edge over the channel's valence edge is 0.76 eV below one group's measured value, and the barrier for holes is 1.77 eV above one group's measured value. In the check's AlLaO₃ on Si, the insulator's conduction edge over the channel's valence edge is within 0.1 eV of one group's measured value, and the barrier for holes is 0.36 eV above what follows from that group's gap of the insulator. In the check's Y₂O₃ on Si, the insulator's conduction edge over the channel's valence edge is 0.13 eV below the median of 2 series of measurements (whose values span 0.4 eV), and the barrier for holes is 0.14 eV below the median of 2 series of measurements (whose values span 0.8 eV). This design may miss by another amount.", "this_stack": {"electron_barrier_ev": 2.133, "hole_barrier_ev": 3.167, "r2scan_gap_at_one_k_point_ev": 1.162}, "mean_of_all_stacks": {"electron_barrier_ev": 1.687, "hole_barrier_ev": 3.614, "percent_with_a_gap": 100.0}, "partly_crystallised": false, "strongest_bragg_peak_of_the_cations": 0.164, "mean_atom_of_the_channel_faces": {"bonds_to_insulator_anions": 2.0, "bonds_to_insulator_cations": 0.0, "bonds_along_the_face": 0.0, "share_with_under_four_bonds": 0.0}, "largest_force_left_ev_angstrom": 0.114, "quench_ps": 13.8, "structure_from_learned_potential": {"lattice_angstrom": [[10.88, 0.0, 0.0], [0.0, 10.88, 0.0], [0.0, 0.0, 31.219]], "sites_fractional": [["Si", 0.0207, 0.0063, 0.4355], ["Si", 0.2241, 0.2214, 0.4326], ["Si", 0.0409, 0.5065, 0.4391], ["Si", 0.2277, 0.7393, 0.432], ["Si", 0.5192, 0.0263, 0.4377], ["Si", 0.7192, 0.2481, 0.4435], ["Si", 0.5119, 0.523, 0.4399], ["Si", 0.7213, 0.7321, 0.4366], ["Si", 0.1296, 0.3715, 0.3903], ["Si", 0.3755, 0.1226, 0.3918], ["Si", 0.1199, 0.874, 0.3877], ["Si", 0.3727, 0.6247, 0.3934], ["Si", 0.6167, 0.3783, 0.395], ["Si", 0.8689, 0.1291, 0.4], ["Si", 0.6217, 0.8777, 0.3937], ["Si", 0.8775, 0.6184, 0.3975], ["Si", 0.9927, 0.2482, 0.3506], ["Si", 0.2523, 0.9981, 0.3475], ["Si", 0.9932, 0.7434, 0.3487], ["Si", 0.2525, 0.4998, 0.3482], ["Si", 0.4987, 0.2513, 0.3492], ["Si", 0.7511, 0.0035, 0.3512], ["Si", 0.4972, 0.7522, 0.3495], ["Si", 0.7509, 0.4973, 0.3511], ["Si", 0.125, 0.125, 0.3049], ["Si", 0.375, 0.375, 0.3049], ["Si", 0.125, 0.625, 0.3049], ["Si", 0.375, 0.875, 0.3049], ["Si", 0.625, 0.125, 0.3049], ["Si", 0.875, 0.375, 0.3049], ["Si", 0.625, 0.625, 0.3049], ["Si", 0.875, 0.875, 0.3049], ["Si", 0.0, 0.0, 0.2614], ["Si", 0.25, 0.25, 0.2614], ["Si", 0.0, 0.5, 0.2614], ["Si", 0.25, 0.75, 0.2614], ["Si", 0.5, 0.0, 0.2614], ["Si", 0.75, 0.25, 0.2614], ["Si", 0.5, 0.5, 0.2614], ["Si", 0.75, 0.75, 0.2614], ["Si", 0.125, 0.375, 0.2178], ["Si", 0.375, 0.125, 0.2178], ["Si", 0.125, 0.875, 0.2178], ["Si", 0.375, 0.625, 0.2178], ["Si", 0.625, 0.375, 0.2178], ["Si", 0.875, 0.125, 0.2178], ["Si", 0.625, 0.875, 0.2178], ["Si", 0.875, 0.625, 0.2178], ["Si", 0.0, 0.25, 0.1742], ["Si", 0.25, 0.0, 0.1742], ["Si", 0.0, 0.75, 0.1742], ["Si", 0.25, 0.5, 0.1742], ["Si", 0.5, 0.25, 0.1742], ["Si", 0.75, 0.0, 0.1742], ["Si", 0.5, 0.75, 0.1742], ["Si", 0.75, 0.5, 0.1742], ["Si", 0.125, 0.125, 0.1307], ["Si", 0.375, 0.375, 0.1307], ["Si", 0.125, 0.625, 0.1307], ["Si", 0.375, 0.875, 0.1307], ["Si", 0.625, 0.125, 0.1307], ["Si", 0.875, 0.375, 0.1307], ["Si", 0.625, 0.625, 0.1307], ["Si", 0.875, 0.875, 0.1307], ["Si", 0.006, 0.9988, 0.0864], ["Si", 0.2506, 0.2444, 0.0865], ["Si", 0.004, 0.4993, 0.0853], ["Si", 0.2491, 0.7469, 0.0879], ["Si", 0.5023, 0.9995, 0.0867], ["Si", 0.7516, 0.2478, 0.0865], ["Si", 0.5099, 0.493, 0.0875], ["Si", 0.7538, 0.7454, 0.086], ["Si", 0.1313, 0.3707, 0.0421], ["Si", 0.3735, 0.1181, 0.042], ["Si", 0.1285, 0.8694, 0.0422], ["Si", 0.3778, 0.6163, 0.0485], ["Si", 0.631, 0.3683, 0.0398], ["Si", 0.8823, 0.1279, 0.0436], ["Si", 0.6305, 0.8752, 0.0437], ["Si", 0.8807, 0.6239, 0.0398], ["Si", 0.9904, 0.266, 0.9975], ["Si", 0.2778, 0.964, 0.9983], ["Si", 0.9819, 0.7757, 0.9962], ["Si", 0.2826, 0.4753, 0.0024], ["Si", 0.4797, 0.2595, 0.9991], ["Si", 0.7748, 0.9857, 0.0016], ["Si", 0.4854, 0.7557, 0.0075], ["Si", 0.7801, 0.4748, 0.9967], ["O", 0.3891, 0.8611, 0.9871], ["O", 0.8999, 0.6175, 0.8468], ["O", 0.9296, 0.7337, 0.668], ["Y", 0.4799, 0.9226, 0.8377], ["O", 0.5581, 0.995, 0.5765], ["O", 0.0038, 0.9228, 0.4778], ["O", 0.8289, 0.3408, 0.6918], ["Al", 0.7513, 0.7043, 0.5586], ["O", 0.6429, 0.2788, 0.7997], ["Y", 0.0411, 0.9728, 0.5482], ["O", 0.3895, 0.4266, 0.7569], ["Y", 0.1843, 0.1446, 0.9026], ["Al", 0.5116, 0.8419, 0.5739], ["O", 0.3838, 0.7474, 0.7172], ["O", 0.1615, 0.3005, 0.557], ["O", 0.6224, 0.1311, 0.4559], ["Al", 0.4417, 0.8701, 0.7454], ["O", 0.0113, 0.4434, 0.4846], ["O", 0.874, 0.8798, 0.9888], ["Y", 0.0059, 0.2798, 0.8102], ["O", 0.1303, 0.6323, 0.4549], ["Al", 0.7747, 0.7696, 0.6594], ["Al", 0.2737, 0.2177, 0.5285], ["O", 0.8873, 0.0895, 0.5413], ["O", 0.7883, 0.8566, 0.8147], ["O", 0.5209, 0.8044, 0.6294], ["Y", 0.5634, 0.9907, 0.6489], ["O", 0.6079, 0.0397, 0.8021], ["Al", 0.2731, 0.6825, 0.6804], ["Y", 0.8112, 0.5229, 0.7212], ["O", 0.0453, 0.9329, 0.6209], ["O", 0.5117, 0.1925, 0.6669], ["O", 0.1677, 0.2926, 0.8561], ["O", 0.4322, 0.2621, 0.5419], ["O", 0.5937, 0.7214, 0.5522], ["O", 0.6298, 0.4902, 0.675], ["Al", 0.4693, 0.7966, 0.9212], ["Y", 0.1413, 0.85, 0.9009], ["Al", 0.1059, 0.5245, 0.7497], ["Y", 0.9532, 0.7235, 0.4982], ["Al", 0.271, 0.3662, 0.7213], ["O", 0.9866, 0.6288, 0.7422], ["O", 0.1473, 0.535, 0.8037], ["O", 0.7492, 0.6708, 0.6154], ["O", 0.6858, 0.4881, 0.8575], ["Al", 0.155, 0.9616, 0.6662], ["O", 0.3243, 0.2054, 0.7286], ["Al", 0.72, 0.419, 0.8062], ["Y", 0.5968, 0.1387, 0.5333], ["O", 0.0328, 0.7442, 0.9495], ["Al", 0.2641, 0.078, 0.8083], ["O", 0.9164, 0.3262, 0.8771], ["O", 0.5443, 0.9737, 0.7192], ["O", 0.7047, 0.7257, 0.7084], ["O", 0.8956, 0.3549, 0.5575], ["O", 0.3868, 0.3739, 0.9855], ["Al", 0.0466, 0.4042, 0.5397], ["Y", 0.229, 0.4695, 0.62], ["Al", 0.9264, 0.0184, 0.6496], ["O", 0.1153, 0.5871, 0.8863], ["O", 0.8909, 0.3756, 0.9816], ["O", 0.2162, 0.5462, 0.7097], ["O", 0.9013, 0.1684, 0.6288], ["Y", 0.0162, 0.2876, 0.6748], ["O", 0.4628, 0.9953, 0.4853], ["Y", 0.877, 0.1472, 0.903], ["O", 0.0339, 0.2044, 0.9527], ["Al", 0.2628, 0.5876, 0.9085], ["O", 0.2745, 0.2762, 0.4764], ["O", 0.6219, 0.4448, 0.5629], ["O", 0.5171, 0.1951, 0.9542], ["Y", 0.7203, 0.8938, 0.7506], ["O", 0.0395, 0.4559, 0.6407], ["Al", 0.3289, 0.9322, 0.509], ["O", 0.1093, 0.7804, 0.5424], ["O", 0.4604, 0.4823, 0.4862], ["Y", 0.5465, 0.5985, 0.616], ["Y", 0.3095, 0.3973, 0.8257], ["Al", 0.0588, 0.6393, 0.8357], ["O", 0.6195, 0.6256, 0.4473], ["O", 0.1558, 0.8168, 0.6955], ["O", 0.9277, 0.8872, 0.744], ["O", 0.6961, 0.2188, 0.5862], ["O", 0.7416, 0.5224, 0.9487], ["O", 0.2348, 0.5433, 0.9607], ["Y", 0.0192, 0.6886, 0.6059], ["Y", 0.5668, 0.5375, 0.9088], ["O", 0.5276, 0.6942, 0.9612], ["Y", 0.9168, 0.5037, 0.9026], ["O", 0.6644, 0.5424, 0.7727], ["O", 0.1068, 0.5434, 0.5591], ["O", 0.5137, 0.9501, 0.9107], ["O", 0.2823, 0.0044, 0.8601], ["Al", 0.8553, 0.2038, 0.5763], ["O", 0.7744, 0.7947, 0.4786], ["O", 0.3623, 0.9734, 0.7793], ["O", 0.544, 0.7953, 0.7838], ["O", 0.3718, 0.203, 0.8147], ["O", 0.0277, 0.0228, 0.8864], ["O", 0.3978, 0.5701, 0.6619], ["O", 0.1211, 0.1165, 0.4447], ["O", 0.6742, 0.1451, 0.8827], ["O", 0.8147, 0.5802, 0.5277], ["O", 0.3005, 0.0302, 0.6571], ["Al", 0.346, 0.1761, 0.6738], ["O", 0.7258, 0.3138, 0.4915], ["O", 0.8841, 0.7974, 0.5592], ["O", 0.2245, 0.9978, 0.9515], ["O", 0.3196, 0.7444, 0.9067], ["O", 0.0885, 0.7974, 0.8352], ["O", 0.7778, 0.9403, 0.6585], ["O", 0.1111, 0.3588, 0.7426], ["O", 0.5608, 0.726, 0.878], ["Al", 0.7005, 0.1491, 0.8273], ["O", 0.239, 0.0555, 0.5284], ["Y", 0.5028, 0.5786, 0.7247], ["Al", 0.0065, 0.7737, 0.7156], ["Al", 0.7629, 0.4284, 0.533], ["Y", 0.9753, 0.9507, 0.8107], ["O", 0.366, 0.8352, 0.5517], ["O", 0.2841, 0.8061, 0.4746], ["Al", 0.4747, 0.4227, 0.5385], ["Y", 0.676, 0.3113, 0.6494], ["O", 0.379, 0.496, 0.8837], ["O", 0.8609, 0.1287, 0.8252], ["Y", 0.7048, 0.6855, 0.8271], ["O", 0.8663, 0.408, 0.7826], ["O", 0.3836, 0.5202, 0.5708], ["O", 0.1097, 0.0999, 0.7961], ["O", 0.0433, 0.0688, 0.6864], ["Al", 0.5968, 0.0812, 0.9265], ["O", 0.7347, 0.0508, 0.9561], ["Y", 0.2652, 0.6654, 0.5368], ["O", 0.2533, 0.311, 0.6645], ["O", 0.2097, 0.6762, 0.6264], ["Y", 0.4945, 0.1729, 0.7615]]}, "structure_after_r2scan": {"lattice_angstrom": [[10.88, 0.0, 0.0], [0.0, 10.88, 0.0], [0.0, 0.0, 31.219]], "sites_fractional": [["Si", 0.0199, 0.0113, 0.434], ["Si", 0.2231, 0.2263, 0.4319], ["Si", 0.0381, 0.5132, 0.4374], ["Si", 0.2258, 0.7451, 0.4311], ["Si", 0.5184, 0.0307, 0.4373], ["Si", 0.7182, 0.252, 0.4422], ["Si", 0.5113, 0.5267, 0.4382], ["Si", 0.7212, 0.7335, 0.4359], ["Si", 0.1286, 0.3757, 0.3897], ["Si", 0.3749, 0.1263, 0.3918], ["Si", 0.1186, 0.8783, 0.3866], ["Si", 0.3713, 0.629, 0.3931], ["Si", 0.6156, 0.3811, 0.394], ["Si", 0.8676, 0.1328, 0.3997], ["Si", 0.621, 0.8802, 0.3939], ["Si", 0.8763, 0.621, 0.3967], ["Si", 0.9934, 0.2492, 0.3502], ["Si", 0.2536, 0.0, 0.3471], ["Si", 0.9939, 0.7444, 0.3482], ["Si", 0.2534, 0.5018, 0.3478], ["Si", 0.4994, 0.2521, 0.3485], ["Si", 0.7511, 0.0046, 0.351], ["Si", 0.4981, 0.7536, 0.3492], ["Si", 0.7511, 0.4985, 0.3503], ["Si", 0.125, 0.125, 0.3049], ["Si", 0.375, 0.375, 0.3049], ["Si", 0.125, 0.625, 0.3049], ["Si", 0.375, 0.875, 0.3049], ["Si", 0.625, 0.125, 0.3049], ["Si", 0.875, 0.375, 0.3049], ["Si", 0.625, 0.625, 0.3049], ["Si", 0.875, 0.875, 0.3049], ["Si", 0.0, 0.0, 0.2614], ["Si", 0.25, 0.25, 0.2614], ["Si", 0.0, 0.5, 0.2614], ["Si", 0.25, 0.75, 0.2614], ["Si", 0.5, 0.0, 0.2614], ["Si", 0.75, 0.25, 0.2614], ["Si", 0.5, 0.5, 0.2614], ["Si", 0.75, 0.75, 0.2614], ["Si", 0.125, 0.375, 0.2178], ["Si", 0.375, 0.125, 0.2178], ["Si", 0.125, 0.875, 0.2178], ["Si", 0.375, 0.625, 0.2178], ["Si", 0.625, 0.375, 0.2178], ["Si", 0.875, 0.125, 0.2178], ["Si", 0.625, 0.875, 0.2178], ["Si", 0.875, 0.625, 0.2178], ["Si", 0.0, 0.25, 0.1742], ["Si", 0.25, 0.0, 0.1742], ["Si", 0.0, 0.75, 0.1742], ["Si", 0.25, 0.5, 0.1742], ["Si", 0.5, 0.25, 0.1742], ["Si", 0.75, 0.0, 0.1742], ["Si", 0.5, 0.75, 0.1742], ["Si", 0.75, 0.5, 0.1742], ["Si", 0.125, 0.125, 0.1307], ["Si", 0.375, 0.375, 0.1307], ["Si", 0.125, 0.625, 0.1307], ["Si", 0.375, 0.875, 0.1307], ["Si", 0.625, 0.125, 0.1307], ["Si", 0.875, 0.375, 0.1307], ["Si", 0.625, 0.625, 0.1307], ["Si", 0.875, 0.875, 0.1307], ["Si", 0.0047, 0.9999, 0.0865], ["Si", 0.2498, 0.2455, 0.0867], ["Si", 0.0024, 0.5003, 0.0851], ["Si", 0.2482, 0.7479, 0.0879], ["Si", 0.5014, 1.0, 0.0868], ["Si", 0.7507, 0.2488, 0.0866], ["Si", 0.5083, 0.4942, 0.0874], ["Si", 0.7534, 0.746, 0.0859], ["Si", 0.1289, 0.371, 0.0421], ["Si", 0.3723, 0.119, 0.0422], ["Si", 0.1278, 0.8716, 0.0424], ["Si", 0.3753, 0.6169, 0.0481], ["Si", 0.6289, 0.3695, 0.0399], ["Si", 0.8803, 0.1284, 0.0435], ["Si", 0.6285, 0.8753, 0.0436], ["Si", 0.8797, 0.6252, 0.039], ["Si", 0.9864, 0.2679, 0.9975], ["Si", 0.2762, 0.9668, 0.9981], ["Si", 0.9828, 0.7785, 0.9961], ["Si", 0.28, 0.4753, 0.0023], ["Si", 0.4782, 0.2605, 0.9994], ["Si", 0.7732, 0.9853, 0.0018], ["Si", 0.4822, 0.7572, 0.0071], ["Si", 0.776, 0.4759, 0.9967], ["O", 0.3861, 0.8624, 0.9858], ["O", 0.8931, 0.6199, 0.8452], ["O", 0.9254, 0.741, 0.6663], ["Y", 0.4769, 0.9245, 0.8378], ["O", 0.5556, 0.0023, 0.5765], ["O", 0.0026, 0.9284, 0.4766], ["O", 0.826, 0.3391, 0.6931], ["Al", 0.7494, 0.7115, 0.5572], ["O", 0.6387, 0.2813, 0.8002], ["Y", 0.0347, 0.9819, 0.5464], ["O", 0.3892, 0.4282, 0.7552], ["Y", 0.1805, 0.1527, 0.9028], ["Al", 0.5096, 0.8491, 0.5723], ["O", 0.3814, 0.7532, 0.7158], ["O", 0.1593, 0.3112, 0.5563], ["O", 0.6216, 0.1356, 0.4554], ["Al", 0.4371, 0.8738, 0.7454], ["O", 0.009, 0.4512, 0.4832], ["O", 0.8735, 0.8813, 0.9884], ["Y", 0.9988, 0.2775, 0.8098], ["O", 0.1265, 0.6391, 0.453], ["Al", 0.7702, 0.7752, 0.6586], ["Al", 0.2707, 0.2255, 0.528], ["O", 0.8783, 0.0964, 0.5403], ["O", 0.7821, 0.8587, 0.8143], ["O", 0.5142, 0.8079, 0.6274], ["Y", 0.5508, 0.9923, 0.6489], ["O", 0.6025, 0.0422, 0.8016], ["Al", 0.2727, 0.6855, 0.6787], ["Y", 0.8071, 0.5235, 0.7208], ["O", 0.042, 0.9376, 0.6193], ["O", 0.5089, 0.1948, 0.6666], ["O", 0.1605, 0.296, 0.8546], ["O", 0.429, 0.2683, 0.5414], ["O", 0.5924, 0.73, 0.5503], ["O", 0.6295, 0.4923, 0.674], ["Al", 0.4599, 0.7992, 0.9214], ["Y", 0.1401, 0.8595, 0.9009], ["Al", 0.1045, 0.5299, 0.7485], ["Y", 0.9535, 0.7293, 0.4975], ["Al", 0.2693, 0.3718, 0.7196], ["O", 0.983, 0.6301, 0.7394], ["O", 0.1446, 0.5439, 0.8026], ["O", 0.7439, 0.6789, 0.6141], ["O", 0.683, 0.4912, 0.8579], ["Al", 0.1524, 0.9652, 0.6649], ["O", 0.3196, 0.2093, 0.7272], ["Al", 0.7163, 0.4213, 0.8063], ["Y", 0.5953, 0.1453, 0.5332], ["O", 0.0359, 0.7521, 0.9492], ["Al", 0.2584, 0.0801, 0.8086], ["O", 0.9077, 0.3239, 0.8757], ["O", 0.5394, 0.9781, 0.7193], ["O", 0.7002, 0.7292, 0.7074], ["O", 0.8928, 0.361, 0.5558], ["O", 0.3846, 0.3742, 0.9854], ["Al", 0.0421, 0.413, 0.5382], ["Y", 0.222, 0.4725, 0.6176], ["Al", 0.9219, 0.0225, 0.6482], ["O", 0.1047, 0.5812, 0.8862], ["O", 0.8866, 0.3768, 0.9815], ["O", 0.2162, 0.5505, 0.7089], ["O", 0.8992, 0.1732, 0.6275], ["Y", 0.014, 0.2896, 0.6751], ["O", 0.4604, 0.0014, 0.485], ["Y", 0.8721, 0.1469, 0.9033], ["O", 0.0292, 0.2079, 0.9522], ["Al", 0.2527, 0.5875, 0.908], ["O", 0.2706, 0.2826, 0.4759], ["O", 0.6186, 0.4534, 0.5598], ["O", 0.5154, 0.196, 0.9544], ["Y", 0.715, 0.8964, 0.7502], ["O", 0.0367, 0.4548, 0.6406], ["Al", 0.325, 0.94, 0.5082], ["O", 0.1078, 0.7911, 0.5419], ["O", 0.4567, 0.4843, 0.4839], ["Y", 0.5446, 0.6027, 0.6141], ["Y", 0.3014, 0.4015, 0.8241], ["Al", 0.0532, 0.6409, 0.8363], ["O", 0.6202, 0.6267, 0.4474], ["O", 0.1519, 0.8197, 0.6936], ["O", 0.9235, 0.8883, 0.7436], ["O", 0.693, 0.2302, 0.5856], ["O", 0.7331, 0.52, 0.9485], ["O", 0.2302, 0.5398, 0.9601], ["Y", 0.018, 0.7027, 0.6042], ["Y", 0.5577, 0.5405, 0.9083], ["O", 0.5234, 0.696, 0.9605], ["Y", 0.9018, 0.5017, 0.9004], ["O", 0.6609, 0.5441, 0.7724], ["O", 0.1002, 0.553, 0.558], ["O", 0.5081, 0.9512, 0.9106], ["O", 0.2775, 0.0095, 0.8607], ["Al", 0.8513, 0.2118, 0.5755], ["O", 0.7747, 0.7962, 0.4779], ["O", 0.3573, 0.975, 0.7799], ["O", 0.5398, 0.7976, 0.7833], ["O", 0.3638, 0.2069, 0.8136], ["O", 0.0252, 0.0295, 0.886], ["O", 0.3977, 0.575, 0.6606], ["O", 0.1212, 0.1199, 0.444], ["O", 0.6692, 0.1425, 0.8825], ["O", 0.8153, 0.5867, 0.5276], ["O", 0.2993, 0.0336, 0.656], ["Al", 0.343, 0.1809, 0.6728], ["O", 0.7266, 0.3202, 0.4896], ["O", 0.8816, 0.806, 0.558], ["O", 0.2232, 0.0043, 0.9516], ["O", 0.3116, 0.744, 0.9068], ["O", 0.0821, 0.7993, 0.8364], ["O", 0.7726, 0.9456, 0.6577], ["O", 0.1104, 0.3642, 0.7421], ["O", 0.5506, 0.7287, 0.877], ["Al", 0.6953, 0.15, 0.8273], ["O", 0.2352, 0.0633, 0.5279], ["Y", 0.5009, 0.5835, 0.7232], ["Al", 0.0025, 0.7768, 0.714], ["Al", 0.7607, 0.4354, 0.5312], ["Y", 0.9696, 0.9507, 0.8103], ["O", 0.3637, 0.8434, 0.5506], ["O", 0.2803, 0.8129, 0.4739], ["Al", 0.4714, 0.4287, 0.5364], ["Y", 0.6739, 0.3114, 0.6503], ["O", 0.3705, 0.4983, 0.8824], ["O", 0.8548, 0.1269, 0.8242], ["Y", 0.6978, 0.6883, 0.8267], ["O", 0.8616, 0.4085, 0.7824], ["O", 0.3803, 0.5258, 0.5689], ["O", 0.1044, 0.0996, 0.7955], ["O", 0.0403, 0.0716, 0.6847], ["Al", 0.593, 0.0805, 0.9269], ["O", 0.7306, 0.0488, 0.9563], ["Y", 0.2625, 0.6739, 0.5369], ["O", 0.2543, 0.3168, 0.6628], ["O", 0.2086, 0.6796, 0.6247], ["Y", 0.4883, 0.178, 0.7614]]}, "definitions": "The barrier for holes is the channel's valence edge less the insulator's, and that for electrons is the insulator's conduction edge less the channel's. By our own rule, the glass's valence edge passes over one filled level for every 20 anions, which in oxides usually puts it 0.2 to 0.7 eV under the highest, and with nitrogen can put it further. Its conduction edge passes over up to as many empty levels that are spread over fewer than ten atoms.", "run_times": ["r²SCAN and HSE06 on the channel's crystal in our DFT code (8 atoms): 26 s on 16 vCPUs (Intel Xeon).", "melt, quench and vibrations of the glass with PET-MAD, 6 runs (110 atoms): 1,494 to 2,301 s each on 4 vCPUs (AMD EPYC).", "r²SCAN relaxation of the glass in our DFT code, 6 runs (110 atoms): 90 to 662 s each on 16 vCPUs (AMD EPYC, Intel Xeon).", "levels of the glass in our DFT code, once with HSE06 and twice with dielectric-dependent PBE0, 6 runs (110 atoms): 173 to 328 s each on 16 vCPUs (AMD EPYC, Intel Xeon).", "melt and quench of the insulator on the channel with PET-MAD, 10 runs (224 atoms): 811 to 1,149 s each on 16 vCPUs (AMD EPYC, Intel Xeon).", "r²SCAN relaxation of the stack in our DFT code, 10 runs (224 atoms): 106 to 423 s each on 16 vCPUs (AMD EPYC, Intel Xeon)."]}